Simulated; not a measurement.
{"formula": "WOF3", "space_group": "P2_12_12_1", "property": "relaxed structure and formation energy", "method": {"name": "r²SCAN+U (U = 3 eV on W)", "program": "dft", "known_error": "On oxides and halides with a U in our tests, it missed measured formation enthalpies by 0.03 eV per atom and volumes by 1% on average. Its competing phases and elements may have used one too. Put on one zero, their energies agreed within 0.13 meV per atom in nine of ten, but about one magnetic run in fifty ended in another state."}, "notes": ["The values with spin–orbit coupling rest on a further run, with no atom moved and the spins started along c. All the others leave it out.", "The hull is built from a list of measured and predicted phases of these elements, in the same method. Most of those were relaxed by a learned potential and then loosely by DFT, which in a few left the potential's cell as it was.", "The energies of the metals with a U, and of O₂, F₂ and Cl₂, each have a shift that is fitted to measured formation enthalpies.", "In our tests on fluorides of Cr and Co, the method favoured the metal's higher valence by about 0.2 eV per metal atom, which bears on the energy above the hull.", "A label such as F1 counts that element's sites, in the structure's order.", "The formation energy is relative to W's fitted energy, O₂'s fitted energy and F₂'s fitted energy.", "The formation energy isn't corrected for spin–orbit coupling.", "The gap in r²SCAN+U may be too narrow, but a U on Mo or W can also open a gap in a crystal that is really a metal.", "The magnetic orders were compared without spin–orbit coupling, which is strong on W, and can change which is lowest.", "r²SCAN+U can choose the wrong magnetic order, or give one to a crystal that really has none.", "A U can give moments to a compound with one d electron that really has none, as it does the metal SrVO₃, and VO₂, whose ions really pair."], "caution": "Some of these results are doubtful; see the notes after them.", "structure": {"cell": {"a": 5.103, "b": 5.556, "c": 9.226}, "sites": [["W", "4a", 0.1521, 0.1273, 0.1424], ["O", "4a", 0.0152, 0.3785, 0.2418], ["F", "4a", 0.0287, 0.898, 0.7407], ["F", "4a", 0.1714, 0.6447, 0.4978], ["F", "4a", 0.2606, 0.8948, 0.0098]], "relaxed_in": "r²SCAN+U (U = 3 eV on W)", "before_relaxation": {"source": "a calculated one from the Alexandria database", "space_group": "P2_12_12_1", "cell": {"a": 5.447, "b": 5.599, "c": 9.528}, "sites": [["W", "4a", 0.1382, 0.1293, 0.1388], ["O", "4a", 0.0301, 0.3953, 0.2365], ["F", "4a", 0.0551, 0.9173, 0.7318], ["F", "4a", 0.1791, 0.6624, 0.491], ["F", "4a", 0.2098, 0.8758, 0.0126]]}}, "values": {"formation_energy_eV_per_atom": -2.597, "energy_above_hull_meV_per_atom": 0, "band_gap_eV": 1.35, "gap_is_direct": true, "least_direct_gap_eV": 1.35, "density_g_per_cm3": 6.52, "volume_Å3_per_atom": 13.08, "magnetic_order": "antiferromagnetic", "kind_of_order_is_decided_in_this_method": true, "net_moment_μB_per_formula_unit": 0.0, "band_gap_with_spin_orbit_eV": 1.32, "dimensions_of_bonding": 3, "is_polar": false, "nearest_neighbours_Å": {"W–O": 1.81, "W–F": 1.86}, "neighbours": {"W": "2 O at 1.81 and 1.94 Å and 4 F at 1.86 to 2.10 Å [WO₂F₄ octahedron, uneven bonds, angles 82 to 99°]", "O": "2 W at 1.81 and 1.94 Å (175° apart)", "F1": "1 W at 1.87 Å", "F2": "2 W at 2.05 and 2.10 Å (141° apart)", "F3": "1 W at 1.86 Å"}, "shortest_distances_of_other_pairs_Å": {"W–W": 3.75}, "lowest_mixture_of_other_formulas": [{"formula": "WO2F2", "space_group": "Cmcm", "share_of_atoms": 0.5, "formation_energy_eV_per_atom": -2.517, "structure_is_from": "the Materials Project"}, {"formula": "WF3", "space_group": "R-3c", "share_of_atoms": 0.267, "formation_energy_eV_per_atom": -2.493, "structure_is_from": "our own calculations"}, {"formula": "WF6", "space_group": "Pnma", "share_of_atoms": 0.233, "formation_energy_eV_per_atom": -2.807, "structure_is_from": "the Materials Project"}], "energy_above_that_mixture_meV_per_atom": -19}, "notes_on_the_results": {"notes": ["DFT reaches this structure both by itself and after a learned potential has taken the relaxation's first steps. No distortion of lower symmetry was looked for, except any that an order of spins or orbitals brings, so the crystal may be unstable against one.", "Through its 2 O and 4 F, W shares corners with 4 W (W–O/F–W 141 to 175°).", "Another structure of this formula, one built by analogy with a form of MoOF₃, in space group C222_1, lies 1 meV per atom above the crystal, which counts as a tie, and has nearly the same volume.", "Occupations of the d shells' natural orbitals, out of 1 for each spin, with U = 3 eV on W: W, majority 0.94, 0.38, 0.35, 0.29, 0.28 and minority 0.33, 0.29, 0.25 × 2, 0.17.", "The electrons with a U may settle in several states, and this is the lowest that a search found in this cell.", "The band gap is direct, at the zone-boundary point k = (0, 0, 0.5). Here k is in the reciprocal axes of the conventional cell."]}, "run_times": {"relaxation_and_ground_state": ["The learned potential PET-MAD, first guess at the structure, which DFT may not use (20 atoms): 16 s on 4 vCPUs (AMD EPYC).", "r²SCAN+U single point, 9 runs (20 atoms): from 17 s (24 k-points, spin-polarised, light settings) to 40 s (72 k-points, spin-polarised, light settings) on 4 vCPUs (AMD EPYC), summing to 4.4 min.", "r²SCAN+U single point, 19 runs (spin-polarised): from 14 s (20 atoms, 90 k-points, light settings) to 63 s (40 atoms, 84 k-points) on 16 vCPUs (AMD EPYC), summing to 9.1 min.", "r²SCAN+U search for the lowest filling of the orbitals, 3 runs (20 atoms, spin-polarised, light settings): from 22 s to 5.0 min (both of those: 12 k-points) on 4 vCPUs (AMD EPYC), summing to 8.9 min.", "r²SCAN+U relaxation, 4 runs (spin-polarised): from 15 s (20 atoms, 36 k-points, 2 steps) to 47 s (40 atoms, 24 k-points, 7 steps) on 16 vCPUs (AMD EPYC), summing to 2.2 min.", "r²SCAN+U single point with band energies, 3 runs (20 atoms, spin-polarised): from 14 s (24 k-points, bands at 17 k-points) to 55 s (168 k-points, bands at 89 k-points) on 16 vCPUs (AMD EPYC), summing to 97 s.", "r²SCAN+U+SOC single point with band energies (20 atoms, 24 k-points, bands at 17 k-points): 95 s on 16 vCPUs (AMD EPYC).", "Together these used 4.8 vCPU-hours."]}}